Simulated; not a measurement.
{"formula": "VCo15Ni4", "space_group": "P4/mmm", "property": "electric field gradients and quadrupole couplings", "method": {"name": "r²SCAN", "program": "our DFT code", "known_error": "In our tests on 74 crystals, none a known magnet or with a U, 83 quadrupole couplings lay typically 10% from the measured ones, but small ones can be far off, and in four salts with nearly degenerate d orbitals Fe's Mössbauer splittings were mostly 1.6 to 3 times too large."}, "notes": ["The gradients are for atoms at rest. Vzz is the tensor's principal value of largest size. A coupling is the size of eQVzz/h, for the isotope's tabulated quadrupole moment Q (Stone, IAEA, INDC(NDS)-0833, 2021). A site's number counts its element's sites in the structure's order.", "The gradients are those of the magnetic state, whose order, uneven filling of the orbitals or slight distortion can give a site a gradient or an asymmetry that the structure's symmetry forbids. Where it makes a site's atoms differ, the largest is given. An NQR line leaves out the hyperfine field of that order, which would split it.", "The remaining notes are on the crystal's structure and ground state.", "r²SCAN puts the magnetic metals Cr, Fe and Co too low in energy beside many of their compounds, so one that has been made can seem unstable, most of all where that element is among its competing phases.", "r²SCAN can give a metal moments that are too large, or that the real one lacks, and can choose the wrong order."], "caution": "Some of these results are doubtful; see the notes after them.", "values": {"sites": {"V": {"Vzz_1e21_V_per_m2": -0.66, "asymmetry": 0.0, "Vzz_axis": "along c", "isotope": "51V", "quadrupole_coupling_size_MHz": 0.825, "highest_NQR_line_MHz": 0.177}, "Co1": {"Vzz_1e21_V_per_m2": -4.72, "asymmetry": 0.0, "isotope": "59Co", "quadrupole_coupling_size_MHz": 48.0, "highest_NQR_line_MHz": 10.3}, "Co2": {"Vzz_1e21_V_per_m2": 0.27, "asymmetry": 0.17, "isotope": "59Co", "quadrupole_coupling_size_MHz": 2.73, "highest_NQR_line_MHz": 0.582}, "Co3": {"Vzz_1e21_V_per_m2": null}, "Co4": {"Vzz_1e21_V_per_m2": 0.73, "asymmetry": 0.0, "isotope": "59Co", "quadrupole_coupling_size_MHz": 7.43, "highest_NQR_line_MHz": 1.59}, "Co5": {"Vzz_1e21_V_per_m2": -0.64, "asymmetry": 0.38, "isotope": "59Co", "quadrupole_coupling_size_MHz": 6.46, "highest_NQR_line_MHz": 1.36}, "Co6": {"Vzz_1e21_V_per_m2": 0.41, "asymmetry": 0.15, "isotope": "59Co", "quadrupole_coupling_size_MHz": 4.17, "highest_NQR_line_MHz": 0.891}, "Ni1": {"Vzz_1e21_V_per_m2": null}, "Ni2": {"Vzz_1e21_V_per_m2": 0.15, "asymmetry": 0.0, "isotope": "61Ni", "quadrupole_coupling_size_MHz": 0.598, "highest_NQR_line_MHz": 0.299}}}, "structure": {"cell": {"a": 3.502, "c": 17.575}, "sites": [["V", "1a", 0, 0, 0], ["Co", "1c", 0.5, 0.5, 0], ["Co", "2e", 0, 0.5, 0.5], ["Co", "2h", 0.5, 0.5, 0.2016], ["Co", "2h", 0.5, 0.5, 0.4003], ["Co", "4i", 0, 0.5, 0.1035], ["Co", "4i", 0, 0.5, 0.3014], ["Ni", "2g", 0, 0, 0.2025], ["Ni", "2g", 0, 0, 0.401]], "relaxed_in": "r²SCAN", "starting_structure": "a calculated one from the Alexandria database"}, "ground_state": {"method": "r²SCAN", "program": "our DFT code", "energy_above_hull_meV_per_atom": 50, "magnetic_order": "ferrimagnetic"}, "notes_on_the_results": {"notes": ["In 10²¹ V/m², Vzz comes out as +0.42 (asymmetry 0.00) at Co3 and −0.08 (asymmetry 0.00) at Ni1. That isn't given as a value, since it changes much with the k-points.", "By Löwdin's projections, V's d orbitals hold 3.96 electrons, and dxy + dx²−y² − (dxz + dyz)/2 − dz² is −0.01, with z along the axis of Vzz. These counts move charge from anions to cations, so they compare only between sites with like neighbours, and to about 0.03 electron. A positive imbalance makes Vzz more positive, but uneven p orbitals, which aren't counted, often outweigh it.", "The gradient at Ni2 is less sure than the known error says. In our repeats of gradients over 0.3 × 10²¹ V/m² that passed our other checks, our DFT code's and VASP's sizes differed by over a quarter at 17 of 48 sites of Ni and 12 of 44 of Ir, against 4% of all others.", "At Co1, Co2, Co4, Co5, Co6 and Ni2, a coarser mesh of k-points may change the gradient by up to a quarter, or by 0.04 × 10²¹ V/m² where it is small."]}, "run_times": {"this_property": ["Our DFT code, r²SCAN single point with electric field gradients, 2 runs (20 atoms, spin-polarised): 91 s (900 k-points) and 3.2 min (392 k-points) on 16 vCPUs.", "Our DFT code, r²SCAN single point (20 atoms, 968 k-points, spin-polarised): 6.2 min on 16 vCPUs (Intel Xeon).", "Together these used 2.9 vCPU-hours."]}}